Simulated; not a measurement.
{"formula": "Hf3Rh4Zn", "space_group": "R-3m", "property": "electric field gradients and quadrupole couplings", "method": {"name": "r²SCAN", "program": "dft", "known_error": "In our tests on 74 crystals, 83 quadrupole couplings of various elements lay typically 10% from the measured ones, and within 25% four times in five, though small ones can be far off."}, "notes": ["The gradients are for atoms at rest. Vzz is the tensor's principal value of largest size. A coupling is the size of eQVzz/h, for the isotope's tabulated quadrupole moment Q (Stone, IAEA, INDC(NDS)-0833, 2021). A site's number counts its element's sites in the structure's order.", "Spin–orbit coupling is left out, which can move the gradients at and beside Hf. In our tests it moved some heavy elements' by next to nothing, and Bi's in Bi₂Se₃ by over half."], "caution": "Some of these results are doubtful; see the notes after them.", "values": {"sites": {"Hf1": {"Vzz_1e21_V_per_m2": -0.85, "asymmetry": 0.0, "isotope": "177Hf", "quadrupole_coupling_size_MHz": 69.0, "highest_NQR_line_MHz": 14.8}, "Hf2": {"Vzz_1e21_V_per_m2": 2.71, "asymmetry": 0.0, "isotope": "177Hf", "quadrupole_coupling_size_MHz": 221, "highest_NQR_line_MHz": 47.4}, "Rh1": {"Vzz_1e21_V_per_m2": 5.01, "asymmetry": 0.0}, "Rh2": {"Vzz_1e21_V_per_m2": -2.25, "asymmetry": 0.0}, "Zn": {"Vzz_1e21_V_per_m2": 0.17, "asymmetry": 0.0, "Vzz_axis": "along c (towards a neighbouring Rh)", "isotope": "67Zn", "quadrupole_coupling_size_MHz": 0.491, "highest_NQR_line_MHz": 0.147}}}, "structure": {"cell": {"a": 4.514, "c": 22.181}, "sites": [["Hf", "3a", 0, 0, 0], ["Hf", "6c", 0, 0, 0.2435], ["Rh", "6c", 0, 0, 0.1217], ["Rh", "6c", 0, 0, 0.3729], ["Zn", "3b", 0, 0, 0.5]], "relaxed_in": "r²SCAN", "starting_structure": "a guess, made by putting other elements into a known structure and scaling its cell"}, "ground_state": {"method": "r²SCAN", "program": "dft", "energy_above_hull_meV_per_atom": 43, "magnetic_order": "none"}, "notes_on_the_results": {"notes": ["At Zn, a coarser mesh of k-points changes the gradient by 7%.", "At Hf1, Hf2, Rh1 and Rh2, a coarser mesh of k-points may change the gradient by up to a quarter, or by 0.04 × 10²¹ V/m² where it is small."]}, "run_times": {"this_property": ["r²SCAN single point with electric field gradients (8 atoms, 2,916 k-points): 25 s on 16 vCPUs (Intel Xeon).", "r²SCAN single point with electric field gradients (8 atoms, 1,372 k-points): 55 s on 4 vCPUs (Intel Xeon).", "Together these used 10 vCPU-minutes."]}}